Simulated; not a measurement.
{"fragment": "H", "formula": "H", "covered_by": "Me-amd*, 4 in the cell, or 2.5 a nm²", "abbreviations": {"Me-amd": "N,N'-dimethylacetamidinate, C4H9N2"}, "face": "Rh(111)", "about": "Part of a network of reactions for the thermal atomic layer deposition of Rh on itself. The slab was cut from the crystal at rev-vdW-DF2's lattice (a = 3.811 Å), and is 6.6 Å thick, with its lowest 50% of atoms held. In rev-vdW-DF2's tests of this slab with Cl, CO and an adatom, a finer k-mesh than the energies' moved an energy of adsorption by up to 0.01 eV (0.6%), a wider cell (where the site was the same) by 0.04 eV (2.1%), and more held layers by 0.06 eV (3.0%), where the percentages are of those energies' mean size. The clean slab has no moment in rev-vdW-DF2, but r²SCAN+rVV10 has a magnetic state that is 3 meV an atom lower, which isn't used.", "method": "Plane-wave PAW DFT in our DFT code. rev-vdW-DF2 made the structures and vibrations, from starts that learned potentials proposed, and r²SCAN+rVV10, optB88-vdW and RPBE are single points on those structures. optB88-vdW is close kin to rev-vdW-DF2, so their agreement shows little. RPBE has no dispersion, so it binds large fragments too weakly, to the slab and to each other. A star marks what is adsorbed. Energies are electronic, with no zero-point energy unless they say so. PET-MAD ran with D3 dispersion. The slab is Rh100, with its lowest 50 atoms held, in a cell of 1.57 nm² by 25 Å, with a dipole correction. Its k-mesh is 2×2 shifted for structures and 3×3 for energies, which are extrapolated from a Gaussian smearing of 0.2 eV. Each energy had a search for lower electronic states. rev-vdW-DF2's also tested for a magnet, and the other methods have spin only where it found one. In a bond or a structure the slab's atoms are marked (s) and the layer's (l), and z is from the slab's highest atom under the layer alone. Atoms count as bonded within 1.22 times the sum of their covalent radii plus 0.1 Å, and hollows of different stacking aren't told apart. Wavenumbers are with the slab held still, so by the reduced mass the stretch of a bond to one of its atoms is too low, by up to about half where that atom is much the lighter. The layer is held still too, so the stretch of a heavy atom's bond to one of its light atoms can be several times too low. The layer's copies are spectators, and whatever the equation names is added to them. Every structure has that same count, which stay whole on the slab but are arranged anew, and its energy is taken against the layer alone, as its own search arranged it, which needn't be the lowest way. What is added can squeeze the spectators into the rest of a small cell, which can cost more than on a wide face at this coverage. Only a metal atom that is added, bare or in a complex, may bond to spectators, and not if one of its ligands is their like. Any other bond to one counts as another species, and so as another step. Whether such a layer would form, or last at a process's temperature, isn't tested here.", "the_layer_alone_in_rev-vdW-DF2": {"copies_by_their_bonds": {"N to 1 Rh (×2)": 4}}, "known_errors": ["Against 9 binding energies of H, O and small molecules on Ru, Rh and Ir, derived from measurements, the mean absolute error was 0.33 eV (29% of the mean size) in rev-vdW-DF2, 0.49 (43%) in r²SCAN+rVV10, 0.33 (29%) in optB88-vdW and 0.29 (25%) in RPBE. In rev-vdW-DF2, all of them were too strong. RPBE's error is mostly that of NH₃ and two alkanes, which it binds too weakly or not at all. In rev-vdW-DF2, 7 differences between them of over 0.2 eV (0.61 on average) were 25% off, and 100% had the right sign. So rev-vdW-DF2 missed our pass mark (0.2 eV and 25%, with differences under 50% off and 85% right in sign). Trends between faces are barely tested. No measured case had a halogen, a precursor or a large ligand, or was on Mo or a compound.", "That check is of clean faces. Among spectators only two values were checked, water's binding among O on Ru and CO's barrier to burning among O on Rh (with 0.44 of a layer, against the measured 0.5), and the mean absolute error was 0.18 eV (20% of the mean size) in rev-vdW-DF2, 0.33 (37%) in r²SCAN+rVV10, 0.18 (21%) in optB88-vdW and 0.27 (30%) in RPBE. These are too few for a pass.", "A lower arrangement may exist. A fragment that is no step's reactant has seldom had such a start.", "Of 161 random states and tops on covered faces, a search twice as long from another seed found one lower by over 0.1 eV for 29 (18%), by 1.12 eV at most, and only a higher one for 25. It found one for 1 of the 2 that had none.", "In 14 random cases with no spin in the narrower cells, VASP's r²SCAN+rVV10 gave the saddles' heights over their two ends within 0.008 eV of this program's on average (1.0% of their mean size), and 0.04 eV at worst."], "search": "The learned potential PET-MAD relaxed 73 starts, and then 32 changes to the lowest. Some were set aside, as a spectator broke up (9 starts). Another learned potential relaxed the lowest again. DFT relaxed 4 of the proposed structures.", "reaction": "0.5 H2(g) → H*", "its_energy_eV": {"covered": {"rev-vdW-DF2": -0.51, "r²SCAN+rVV10": -0.62, "optB88-vdW": -0.44, "RPBE": -0.34, "range": "0.28 eV, 59% of their mean size (0.18 eV without RPBE)", "signs": "agree"}, "clean": {"rev-vdW-DF2": -0.52, "r²SCAN+rVV10": -0.64, "optB88-vdW": -0.46, "RPBE": -0.37}}, "rise_from_the_clean_face_eV": {"rev-vdW-DF2": 0.01, "r²SCAN+rVV10": 0.01, "optB88-vdW": 0.02, "RPBE": 0.03, "range": "0.02 eV, of values near zero (0.01 eV without RPBE)", "signs": "too near zero to tell"}, "in_rev-vdW-DF2": {"bonded": "H to 3 Rh", "bonded_on_the_clean_face": "H to 3 Rh", "bonds_to_the_slab_Å": {"H1–Rh(s)": [1.85, 1.86, 1.87]}, "bader_charge_e": -0.19, "work_function_eV": {"the_layer_alone": 3.09, "with_it": 3.1}, "wavenumbers_cm-1": "705 728 1083", "to_the_nearest_spectators_Å": ["H1–H(l) 3.37", "H1–N(l) 3.39", "H1–H(l) 3.60"], "structure_Å": "H1 0.00 0.00 0.89; Rh(s) 0.01 -1.57 -0.12; Rh(s) -1.35 0.79 -0.11; Rh(s) 1.36 0.81 -0.11; H(l) -1.14 -2.22 3.16; N(l) 2.86 -1.42 2.03; H(l) -2.46 1.35 3.14"}, "notes": ["Some of the clean face's values are from a cell of another width."], "run_times": ["a search for a fragment's layers with the learned potential PET-MAD (220 atoms): 6,507 s on 16 vCPUs (AMD EPYC).", "anneals by molecular dynamics, and relaxations with a learned potential, and not DFT (160 atoms): 91 s on one shared H100.", "relaxations with a learned potential, and not DFT, 2 runs (160 to 161 atoms): 2 s each on one shared H100.", "rev-vdW-DF2 relaxation of a slab in our DFT code, 8 runs (160 to 161 atoms): 176 to 1,235 s each on 16 vCPUs (AMD EPYC, Intel Xeon).", "rev-vdW-DF2 single point on a slab in our DFT code, with a search for lower electronic states, 3 runs (160 to 161 atoms): 145 to 1,406 s each on 16 vCPUs (AMD EPYC, Intel Xeon).", "a search for a fragment's poses with the learned potential PET-MAD (101 atoms): 57 s on 16 vCPUs (AMD EPYC).", "a search for a fragment's poses among spectators with the learned potential PET-MAD (161 atoms): 900 s on 16 vCPUs (Intel Xeon).", "r²SCAN+rVV10 single point on a slab in our DFT code, with a search for lower electronic states, 2 runs (160 to 161 atoms): 426 to 579 s each on 16 vCPUs (AMD EPYC, Intel Xeon).", "optB88-vdW single point on a slab in our DFT code, with a search for lower electronic states, 2 runs (160 to 161 atoms): 123 s each on 16 vCPUs (AMD EPYC).", "RPBE single point on a slab in our DFT code, with a search for lower electronic states, 2 runs (160 to 161 atoms): 175 to 190 s each on 16 vCPUs (AMD EPYC, Intel Xeon).", "rev-vdW-DF2 force constants of an adsorbate by finite differences in our DFT code (161 atoms): 205 s on 16 vCPUs (AMD EPYC)."]}